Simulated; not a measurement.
{"series": "dissociative adsorption, as the crystal changes (reaction: PH₃(g) → PH₂* + H*; face: (001)-2×1; cover of the other sites: none; strain: that of growth on Si; at the two atoms of one dimer (bare Si and bare Si))", "what_changes": "the crystal", "about": "These values are gathered from the members' own records, and the series may have further members that aren't given here. A pair of members is compared in the methods that have both. The methods disagree on it if two put it in opposite orders, each by more than any stated margin, and it's otherwise too close to tell if one is within that margin. Signs are counted likewise. A percentage is null where the mean size is within the margin. Agreement between methods doesn't show that they're right.", "quantities": [{"quantity": "the barrier from the lowest earlier minimum on the surface to the saddle, in eV", "methods_and_checks": ["Plane-wave PAW DFT on slabs in the DFT code, with no zero-point terms. A learned potential proposed the structures, r²SCAN+rVV10 converged them, and any other method is a single point on those. This sort of step missed our check against measurements. Against 3 measured activation energies of hydrides' and HCl's sticking on Si(001) and Ge(001), with zero-point terms added and the lowest of our mechanisms for each, r²SCAN+rVV10 was off by 0.33 eV on average (98% of their mean size), and too low in each. On the same structures the error was 0.26 eV (77%) in HSE06-D3(BJ), 0.21 eV (62%) in rev-vdW-DF2, 0.19 eV (57%) in RPBE. An apparent activation energy of sticking is only a rough measure of the saddle's energy from the gas. RPBE has no dispersion term, so can put a state that dispersion binds, as it does a large adsorbed molecule, far too high. The methods' agreement is therefore also counted without it."], "members": [{"member": "Si", "r²SCAN+rVV10": 0.71, "HSE06-D3(BJ)": 0.79, "rev-vdW-DF2": 0.69, "RPBE": 0.67}, {"member": "Si₀.₂₅Ge₀.₇₅", "r²SCAN+rVV10": 0.72, "HSE06-D3(BJ)": 0.81, "rev-vdW-DF2": 0.71, "RPBE": 0.68}, {"member": "Si₀.₅Ge₀.₅", "r²SCAN+rVV10": 0.88, "HSE06-D3(BJ)": 0.97, "rev-vdW-DF2": 0.87, "RPBE": 0.83}, {"member": "Si₀.₇₅Ge₀.₂₅", "r²SCAN+rVV10": 0.88, "HSE06-D3(BJ)": 0.97, "rev-vdW-DF2": 0.86, "RPBE": 0.81}], "agreement": {"margin": 0.03, "all methods but RPBE": {"on_each_member's_sign": {"agree": 4, "disagree": 0}, "on_each_pair's_order": {"agree": 4, "disagree": 0, "too_close_to_tell": 2}}, "all methods": {"on_each_member's_sign": {"agree": 4, "disagree": 0}, "on_each_pair's_order": {"agree": 4, "disagree": 0, "too_close_to_tell": 2}}, "HSE06-D3(BJ) against r²SCAN+rVV10": {"on_each_member's_sign": {"agree": 4, "disagree": 0}, "on_each_pair's_order": {"agree": 4, "disagree": 0, "too_close_to_tell": 2}, "mean_difference": 0.0875, "mean_absolute_difference_as_percent_of_the_mean_size": 11.0, "mean_absolute_difference_in_changes_between_members_as_percent_of_their_mean_size": 4.5}, "rev-vdW-DF2 against r²SCAN+rVV10": {"on_each_member's_sign": {"agree": 4, "disagree": 0}, "on_each_pair's_order": {"agree": 4, "disagree": 0, "too_close_to_tell": 2}, "mean_difference": -0.015, "mean_absolute_difference_as_percent_of_the_mean_size": 1.9, "mean_absolute_difference_in_changes_between_members_as_percent_of_their_mean_size": 6.0}, "RPBE against r²SCAN+rVV10": {"on_each_member's_sign": {"agree": 4, "disagree": 0}, "on_each_pair's_order": {"agree": 4, "disagree": 0, "too_close_to_tell": 2}, "mean_difference": -0.05, "mean_absolute_difference_as_percent_of_the_mean_size": 6.3, "mean_absolute_difference_in_changes_between_members_as_percent_of_their_mean_size": 14.9}}}, {"quantity": "the largest rise on the whole way from the reactants to the products, any desorption included, in eV", "methods_and_checks": ["Plane-wave PAW DFT on slabs in the DFT code, with no zero-point terms. A learned potential proposed the structures, r²SCAN+rVV10 converged them, and any other method is a single point on those. This sort of step missed our check against measurements. Against 3 measured activation energies of hydrides' and HCl's sticking on Si(001) and Ge(001), with zero-point terms added and the lowest of our mechanisms for each, r²SCAN+rVV10 was off by 0.33 eV on average (98% of their mean size), and too low in each. On the same structures the error was 0.26 eV (77%) in HSE06-D3(BJ), 0.21 eV (62%) in rev-vdW-DF2, 0.19 eV (57%) in RPBE. An apparent activation energy of sticking is only a rough measure of the saddle's energy from the gas. RPBE has no dispersion term, so can put a state that dispersion binds, as it does a large adsorbed molecule, far too high. The methods' agreement is therefore also counted without it."], "members": [{"member": "Si", "r²SCAN+rVV10": 0.71, "HSE06-D3(BJ)": 0.79, "rev-vdW-DF2": 0.69, "RPBE": 0.67}, {"member": "Si₀.₂₅Ge₀.₇₅", "r²SCAN+rVV10": 0.72, "HSE06-D3(BJ)": 0.81, "rev-vdW-DF2": 0.71, "RPBE": 0.68}, {"member": "Si₀.₅Ge₀.₅", "r²SCAN+rVV10": 0.88, "HSE06-D3(BJ)": 0.97, "rev-vdW-DF2": 0.87, "RPBE": 0.83}, {"member": "Si₀.₇₅Ge₀.₂₅", "r²SCAN+rVV10": 0.88, "HSE06-D3(BJ)": 0.97, "rev-vdW-DF2": 0.86, "RPBE": 0.81}], "agreement": {"margin": 0.03, "all methods but RPBE": {"on_each_member's_sign": {"agree": 4, "disagree": 0}, "on_each_pair's_order": {"agree": 4, "disagree": 0, "too_close_to_tell": 2}}, "all methods": {"on_each_member's_sign": {"agree": 4, "disagree": 0}, "on_each_pair's_order": {"agree": 4, "disagree": 0, "too_close_to_tell": 2}}, "HSE06-D3(BJ) against r²SCAN+rVV10": {"on_each_member's_sign": {"agree": 4, "disagree": 0}, "on_each_pair's_order": {"agree": 4, "disagree": 0, "too_close_to_tell": 2}, "mean_difference": 0.0875, "mean_absolute_difference_as_percent_of_the_mean_size": 11.0, "mean_absolute_difference_in_changes_between_members_as_percent_of_their_mean_size": 4.5}, "rev-vdW-DF2 against r²SCAN+rVV10": {"on_each_member's_sign": {"agree": 4, "disagree": 0}, "on_each_pair's_order": {"agree": 4, "disagree": 0, "too_close_to_tell": 2}, "mean_difference": -0.015, "mean_absolute_difference_as_percent_of_the_mean_size": 1.9, "mean_absolute_difference_in_changes_between_members_as_percent_of_their_mean_size": 6.0}, "RPBE against r²SCAN+rVV10": {"on_each_member's_sign": {"agree": 4, "disagree": 0}, "on_each_pair's_order": {"agree": 4, "disagree": 0, "too_close_to_tell": 2}, "mean_difference": -0.05, "mean_absolute_difference_as_percent_of_the_mean_size": 6.3, "mean_absolute_difference_in_changes_between_members_as_percent_of_their_mean_size": 14.9}}}, {"quantity": "the saddle's energy from the gas, in eV", "methods_and_checks": ["Plane-wave PAW DFT on slabs in the DFT code, with no zero-point terms. A learned potential proposed the structures, r²SCAN+rVV10 converged them, and any other method is a single point on those. This sort of step missed our check against measurements. Against 3 measured activation energies of hydrides' and HCl's sticking on Si(001) and Ge(001), with zero-point terms added and the lowest of our mechanisms for each, r²SCAN+rVV10 was off by 0.33 eV on average (98% of their mean size), and too low in each. On the same structures the error was 0.26 eV (77%) in HSE06-D3(BJ), 0.21 eV (62%) in rev-vdW-DF2, 0.19 eV (57%) in RPBE. An apparent activation energy of sticking is only a rough measure of the saddle's energy from the gas. RPBE has no dispersion term, so can put a state that dispersion binds, as it does a large adsorbed molecule, far too high. The methods' agreement is therefore also counted without it."], "members": [{"member": "Si", "r²SCAN+rVV10": -0.59, "HSE06-D3(BJ)": -0.63, "rev-vdW-DF2": -0.45, "RPBE": -0.04}, {"member": "Si₀.₂₅Ge₀.₇₅", "r²SCAN+rVV10": -0.5, "HSE06-D3(BJ)": -0.53, "rev-vdW-DF2": -0.3, "RPBE": 0.1}, {"member": "Si₀.₅Ge₀.₅", "r²SCAN+rVV10": -0.5, "HSE06-D3(BJ)": -0.53, "rev-vdW-DF2": -0.31, "RPBE": 0.1}, {"member": "Si₀.₇₅Ge₀.₂₅", "r²SCAN+rVV10": -0.52, "HSE06-D3(BJ)": -0.56, "rev-vdW-DF2": -0.36, "RPBE": 0.05}], "agreement": {"margin": 0.03, "all methods but RPBE": {"on_each_member's_sign": {"agree": 4, "disagree": 0}, "on_each_pair's_order": {"agree": 3, "disagree": 0, "too_close_to_tell": 3}}, "all methods": {"on_each_member's_sign": {"agree": 1, "disagree": 3}, "on_each_pair's_order": {"agree": 3, "disagree": 0, "too_close_to_tell": 3}}, "HSE06-D3(BJ) against r²SCAN+rVV10": {"on_each_member's_sign": {"agree": 4, "disagree": 0}, "on_each_pair's_order": {"agree": 3, "disagree": 0, "too_close_to_tell": 3}, "mean_difference": -0.035, "mean_absolute_difference_as_percent_of_the_mean_size": 6.6, "mean_absolute_difference_in_changes_between_members_as_percent_of_their_mean_size": 13.8}, "rev-vdW-DF2 against r²SCAN+rVV10": {"on_each_member's_sign": {"agree": 4, "disagree": 0}, "on_each_pair's_order": {"agree": 3, "disagree": 0, "too_close_to_tell": 3}, "mean_difference": 0.172, "mean_absolute_difference_as_percent_of_the_mean_size": 32.7, "mean_absolute_difference_in_changes_between_members_as_percent_of_their_mean_size": 72.4}, "RPBE against r²SCAN+rVV10": {"on_each_member's_sign": {"agree": 1, "disagree": 3}, "on_each_pair's_order": {"agree": 3, "disagree": 0, "too_close_to_tell": 3}, "mean_difference": 0.58, "mean_absolute_difference_as_percent_of_the_mean_size": 110.0, "mean_absolute_difference_in_changes_between_members_as_percent_of_their_mean_size": 62.1}}}, {"quantity": "the adsorption energy, in eV", "methods_and_checks": ["Plane-wave PAW DFT on slabs in the DFT code, with no zero-point terms. A learned potential proposed the structures, r²SCAN+rVV10 converged them, and any other method is a single point on those. This sort of step missed our check against measurements. Against 3 measured activation energies of hydrides' and HCl's sticking on Si(001) and Ge(001), with zero-point terms added and the lowest of our mechanisms for each, r²SCAN+rVV10 was off by 0.33 eV on average (98% of their mean size), and too low in each. On the same structures the error was 0.26 eV (77%) in HSE06-D3(BJ), 0.21 eV (62%) in rev-vdW-DF2, 0.19 eV (57%) in RPBE. An apparent activation energy of sticking is only a rough measure of the saddle's energy from the gas. RPBE has no dispersion term, so can put a state that dispersion binds, as it does a large adsorbed molecule, far too high. The methods' agreement is therefore also counted without it."], "members": [{"member": "Si", "r²SCAN+rVV10": -1.3, "HSE06-D3(BJ)": -1.42, "rev-vdW-DF2": -1.14, "RPBE": -0.71}, {"member": "Si₀.₂₅Ge₀.₇₅", "r²SCAN+rVV10": -1.22, "HSE06-D3(BJ)": -1.34, "rev-vdW-DF2": -1.01, "RPBE": -0.58}, {"member": "Si₀.₅Ge₀.₅", "r²SCAN+rVV10": -1.38, "HSE06-D3(BJ)": -1.5, "rev-vdW-DF2": -1.18, "RPBE": -0.73}, {"member": "Si₀.₇₅Ge₀.₂₅", "r²SCAN+rVV10": -1.4, "HSE06-D3(BJ)": -1.53, "rev-vdW-DF2": -1.22, "RPBE": -0.76}], "agreement": {"margin": 0.03, "all methods but RPBE": {"on_each_member's_sign": {"agree": 4, "disagree": 0}, "on_each_pair's_order": {"agree": 5, "disagree": 0, "too_close_to_tell": 1}}, "all methods": {"on_each_member's_sign": {"agree": 4, "disagree": 0}, "on_each_pair's_order": {"agree": 4, "disagree": 0, "too_close_to_tell": 2}}, "HSE06-D3(BJ) against r²SCAN+rVV10": {"on_each_member's_sign": {"agree": 4, "disagree": 0}, "on_each_pair's_order": {"agree": 5, "disagree": 0, "too_close_to_tell": 1}, "mean_difference": -0.123, "mean_absolute_difference_as_percent_of_the_mean_size": 9.2, "mean_absolute_difference_in_changes_between_members_as_percent_of_their_mean_size": 4.8}, "rev-vdW-DF2 against r²SCAN+rVV10": {"on_each_member's_sign": {"agree": 4, "disagree": 0}, "on_each_pair's_order": {"agree": 5, "disagree": 0, "too_close_to_tell": 1}, "mean_difference": 0.188, "mean_absolute_difference_as_percent_of_the_mean_size": 14.2, "mean_absolute_difference_in_changes_between_members_as_percent_of_their_mean_size": 27.4}, "RPBE against r²SCAN+rVV10": {"on_each_member's_sign": {"agree": 4, "disagree": 0}, "on_each_pair's_order": {"agree": 4, "disagree": 0, "too_close_to_tell": 2}, "mean_difference": 0.63, "mean_absolute_difference_as_percent_of_the_mean_size": 47.5, "mean_absolute_difference_in_changes_between_members_as_percent_of_their_mean_size": 29.0}}}, {"quantity": "the reaction energy, in eV", "methods_and_checks": ["Plane-wave PAW DFT on slabs in the DFT code, with no zero-point terms. A learned potential proposed the structures, r²SCAN+rVV10 converged them, and any other method is a single point on those. This sort of step missed our check against measurements. Against 3 measured activation energies of hydrides' and HCl's sticking on Si(001) and Ge(001), with zero-point terms added and the lowest of our mechanisms for each, r²SCAN+rVV10 was off by 0.33 eV on average (98% of their mean size), and too low in each. On the same structures the error was 0.26 eV (77%) in HSE06-D3(BJ), 0.21 eV (62%) in rev-vdW-DF2, 0.19 eV (57%) in RPBE. An apparent activation energy of sticking is only a rough measure of the saddle's energy from the gas. RPBE has no dispersion term, so can put a state that dispersion binds, as it does a large adsorbed molecule, far too high. The methods' agreement is therefore also counted without it."], "members": [{"member": "Si", "r²SCAN+rVV10": -2.39, "HSE06-D3(BJ)": -2.42, "rev-vdW-DF2": -2.14, "RPBE": -1.74}, {"member": "Si₀.₂₅Ge₀.₇₅", "r²SCAN+rVV10": -2.3, "HSE06-D3(BJ)": -2.34, "rev-vdW-DF2": -1.99, "RPBE": -1.6}, {"member": "Si₀.₅Ge₀.₅", "r²SCAN+rVV10": -2.3, "HSE06-D3(BJ)": -2.33, "rev-vdW-DF2": -2.01, "RPBE": -1.61}, {"member": "Si₀.₇₅Ge₀.₂₅", "r²SCAN+rVV10": -2.32, "HSE06-D3(BJ)": -2.35, "rev-vdW-DF2": -2.06, "RPBE": -1.67}], "agreement": {"margin": 0.03, "all methods but RPBE": {"on_each_member's_sign": {"agree": 4, "disagree": 0}, "on_each_pair's_order": {"agree": 3, "disagree": 0, "too_close_to_tell": 3}}, "all methods": {"on_each_member's_sign": {"agree": 4, "disagree": 0}, "on_each_pair's_order": {"agree": 3, "disagree": 0, "too_close_to_tell": 3}}, "HSE06-D3(BJ) against r²SCAN+rVV10": {"on_each_member's_sign": {"agree": 4, "disagree": 0}, "on_each_pair's_order": {"agree": 3, "disagree": 0, "too_close_to_tell": 3}, "mean_difference": -0.0325, "mean_absolute_difference_as_percent_of_the_mean_size": 1.4, "mean_absolute_difference_in_changes_between_members_as_percent_of_their_mean_size": 10.3}, "rev-vdW-DF2 against r²SCAN+rVV10": {"on_each_member's_sign": {"agree": 4, "disagree": 0}, "on_each_pair's_order": {"agree": 3, "disagree": 0, "too_close_to_tell": 3}, "mean_difference": 0.277, "mean_absolute_difference_as_percent_of_the_mean_size": 11.9, "mean_absolute_difference_in_changes_between_members_as_percent_of_their_mean_size": 72.4}, "RPBE against r²SCAN+rVV10": {"on_each_member's_sign": {"agree": 4, "disagree": 0}, "on_each_pair's_order": {"agree": 3, "disagree": 0, "too_close_to_tell": 3}, "mean_difference": 0.672, "mean_absolute_difference_as_percent_of_the_mean_size": 28.9, "mean_absolute_difference_in_changes_between_members_as_percent_of_their_mean_size": 65.5}}}]}